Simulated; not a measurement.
{"formula": "Cd3BeS4", "space_group": "I-42m", "property": "large polarons", "method": {"name": "r²SCAN, by Fröhlich's model and Feynman's solution of it, from the band masses, the Born charges and the vibrations at Γ", "program": "dft", "known_error": "In our tests on six simple semiconductors and halides, the electrons' coupling lay within 20% of the value that follows from measurements in five (listed by Devreese, arXiv:cond-mat/0004497) and was half of it in CuCl (whose measured phonon we took from memory), and holes, edges of d or f bands and compounds of Pb, Bi or Po weren't tested."}, "notes": ["Masses are in electron masses, at the polar phonons' energy from each band edge, and α is the Fröhlich coupling. The model leaves out short-range forces, which can trap a carrier whatever its α.", "The remaining notes are on the crystal's structure and ground state.", "The gap in r²SCAN is typically 20 to 30% too narrow, by our tests."], "structure": {"cell": {"a": 5.634, "c": 11.119}, "sites": [["Cd", "2a", 0, 0, 0], ["Cd", "4d", 0, 0.5, 0.25], ["Be", "2b", 0, 0, 0.5], ["S", "8i", 0.2186, 0.2186, 0.3887]], "relaxed_in": "r²SCAN", "starting_structure": "a calculated one from the Alexandria database"}, "values": {"electron_frohlich_coupling": 0.642, "electron_polaron_binding_meV": 25, "electron_polaron_mass_m_e": 0.24, "hole_frohlich_coupling": 1.2, "hole_polaron_binding_meV": 47, "hole_polaron_mass_m_e": 1.0, "mean_longitudinal_polar_phonon_meV": 39}, "ground_state": {"method": "r²SCAN", "program": "dft", "energy_above_hull_meV_per_atom": 32, "magnetic_order": "none"}, "notes_on_the_results": {"notes": ["ε∞ is 5.43 and ε₀ is 9.07, and 1/ε∞ − 1/ε₀, as a mean over directions, is 0.0740. The longitudinal polar modes that screen most lie between 29 and 64 meV.", "Electrons, at Γ: the conductivity mass is 0.21, and α uses ⟨√m⟩² = 0.21. Summed over the polar modes, α is 0.64, and with a mean phonon of 39 meV the length √(ħ/2mω) is 21.7 Å. The polaron is bound by 25.2 meV, and its mass is 0.24.", "Holes, at Γ: the conductivity mass is 0.80, and α uses ⟨√m⟩² = 0.72, over 2 bands. Summed over the polar modes, α is 1.20, and with a mean phonon of 39 meV the length √(ħ/2mω) is 11.7 Å. The polaron is bound by 47.4 meV, and its mass is 1.0. With the band's anisotropy, the coupling adds to the polaron's mass, to first order, as α = 1.36 would in a round band. By direction and band, the masses run from about 0.18 to 3.2 or more, so one mass stands for them only roughly. The band is no ellipsoid, and by a rough estimate its warping could change the polaron's mass by a tenth to a fifth.", "Each band within 0.12 eV of an edge is calculated out to 0.4 Å⁻¹ from it, and interpolated smoothly between the calculated directions. The conductivity mass is from the carriers' mean squared speed in those bands, by Boltzmann's weights. Their kT is set to two fifths of the phonons' energy, so that a parabolic band's current would be carried at that energy.", "For the coupling and the range of masses, a band is taken as a parabola in each direction, which understates α and the polaron's mass where it flattens further out. Where it doesn't reach the phonons' energy, the parabola is fitted where it comes nearest to that, and is rough. In the coupling, a split-off band counts by its Boltzmann factor at 300 K, or is left out if it's over 0.04 eV away and flat in some direction. A polaron's mass is the conductivity mass times the factor that Feynman's whole solution gives for the ellipsoid that best fits its band."]}, "run_times": {"this_property": ["r²SCAN DFPT Γ-point phonons, permittivity and Born charges with their ground state (8 atoms, 5×5×5 k-mesh, further k-points of its own for the field's response): 28 s on 16 vCPUs (AMD EPYC).", "r²SCAN single point with band energies (8 atoms, 75 k-points, bands at 49 k-points): 8 s on 4 vCPUs (AMD EPYC).", "Together these used 8.0 vCPU-minutes."]}}